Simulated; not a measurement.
{"material": "amorphous SiO₂/largely crystalline HfO₂ with an oxide layer of 50% Ba and 50% Nd", "family": "dipole layers between amorphous silica and largely crystalline hafnia", "design": {"dopant": "Ba", "codopant": "Nd", "share": 50}, "added_cations_1e14_per_cm2": {"Ba": 3.63, "Nd": 3.63}, "method": "Learned potentials made this structure. NEP89 quenched the two films, and PET-MAD relaxed them, and then, with every mass set to 25 u, melted the middle of the stack at 5000 K, held it at 3200 K for 4.5 ps, cooled it to 1400 K in 9 ps and then to 100 K, and relaxed it. r²SCAN in our DFT code at 500 eV (PAW, Γ point, dipole correction) then relaxed it for up to 12 steps, towards 0.12 eV/Å. Atoms tagged 0 stayed where the potentials put them, and those tagged 2 moved as one body. The undoped stacks' and crystalline oxides' values were calculated beforehand in our DFT code, with the same PAW files. A threshold shift is the vacuum step of a blank, which is the same stack with a layer of HfO₂, less this stack's. The learned potential is poor for open 4f shells, so it melted La in place of Nd, and only the DFT relaxation tells the two apart. There Nd is trivalent, with its 4f electrons held in the core, so their levels are left out of the gap.", "check_against_measurements": "This method missed its check: for six elements, differences between mean shifts were 0.32 V off, where 0.25 was allowed and predicting no change gives 0.44. That supports a large change's direction, and not its size. The other quantities are unchecked. No measured shift was compared for Ba. No measured shift was compared for Nd.", "limits": "There is no silicon channel, gate metal or fixed charge, and the layer was put at the interface by hand. The potentials have no explicit long-range electrostatics. PET-MAD's energies favour large dipoles more than r²SCAN's do, so it probably exaggerates differences between layers. The slab's free faces can set its gap. The melt's height is fixed by an assumed volume for each oxide, which the added thickness mostly repeats.", "note": "This is one small glass. Its step scatters from glass to glass by 0.6 to 1.2 V, depending on the layer, so only the mean of many is a prediction. A state's shares are as our DFT code divides it among the atoms, and another division would give other shares.", "caution": "Some of these results are doubtful; see the notes after them.", "zero_of_the_shifts": "The blank only adds HfO₂ to HfO₂, which should shift nothing, yet its vacuum step lies 0.26 ± 0.05 V from that of the stack with no layer, for an unknown cause. So the zero of these shifts is unsure by about that much, and those from the blank were mostly more negative than the measured ones.", "threshold_shift_of_all_cells_V": {"mean": -1.04, "standard_error": 0.076, "cells": 128, "mean_from_the_stack_with_no_layer": -0.775}, "r2SCAN": {"vacuum_step_hafnia_less_silica_eV": -1.056, "slab_gap_eV": 4.554, "highest_filled_state_shares": {"O": 0.95, "Si": 0.0, "Hf": 0.05, "Ba": 0.0, "Nd": 0.0}, "lowest_empty_state_shares": {"O": 0.42, "Si": 0.0, "Hf": 0.58, "Ba": 0.0, "Nd": 0.0}, "threshold_shift_V": -0.872, "largest_force_left_eV_per_angstrom": 0.225, "dopants": {"Ba": {"effective_coordination_number": 6.08, "oxygen_bond_angstrom": 2.736, "share_of_its_oxygens_on_Si": 0.52, "share_of_its_oxygens_on_Hf": 0.52}, "Nd": {"effective_coordination_number": 5.57, "oxygen_bond_angstrom": 2.423, "share_of_its_oxygens_on_Si": 0.61, "share_of_its_oxygens_on_Hf": 0.39}}, "Si_O_Si_bridges": 43, "oxygens_on_one_Si": 11, "O_O_bonds": 0}, "structure_from_the_learned_potentials": {"cell_angstrom": [10.5, 10.5, 30.0], "elements": "O O O O Si O O Si Si Si O O Si O O O O Si Si O O O O O Si Si O Si O O O O O Si Si Si O Si Si Si Si O O O O O O Si O O O O O O O O O O Si Si Si O O Si O O Si O O O Si O O O O O Hf O O Hf O O O O Hf O O O O O O O Hf O Hf O Hf O O Hf O O Hf Hf Hf Hf O Hf Hf O O Hf O O Hf O O O O O O Hf Hf O Hf O O O O O Hf Hf Hf O O Hf O Hf O O Hf O O O Ba Ba O O O O O Nd Nd O O Nd Nd O Ba O O Ba", "tags": "101101000001100010010001011001010111111110001101100101011110111010010001211112222122122111112211122211121112211212122121211121121212222212211222111111111111111111", "positions_angstrom": [[1.384, 5.702, 11.072], [8.428, 9.501, 7.625], [1.294, 2.47, 9.736], [9.054, 4.387, 13.502], [6.46, 1.243, 6.149], [2.048, 1.242, 15.188], [7.334, 5.438, 5.866], [0.918, 10.482, 6.663], [5.293, 10.36, 8.394], [8.407, 6.592, 6.324], [3.147, 2.494, 6.232], [8.094, 3.339, 11.192], [9.077, 8.308, 10.677], [2.041, 4.934, 6.202], [6.105, 4.55, 8.116], [6.341, 0.931, 7.741], [5.316, 10.371, 9.997], [0.314, 2.493, 8.476], [7.405, 8.448, 8.321], [1.795, 0.048, 10.292], [0.814, 1.424, 7.385], [8.409, 8.034, 5.494], [5.873, 8.886, 7.932], [4.992, 5.3, 10.258], [0.693, 5.272, 7.07], [6.205, 0.312, 11.272], [5.23, 1.363, 12.073], [3.574, 0.929, 6.277], [9.287, 2.164, 8.869], [4.835, 2.73, 9.973], [3.861, 0.274, 7.753], [4.214, 6.406, 12.413], [2.281, 0.068, 5.765], [0.968, 9.435, 9.46], [4.074, 6.695, 14.024], [7.721, 3.949, 12.705], [6.684, 5.208, 12.363], [0.864, 6.567, 9.859], [8.795, 2.037, 10.489], [5.208, 9.368, 13.6], [0.873, 0.683, 14.263], [7.872, 6.982, 7.816], [10.147, 10.115, 5.714], [5.003, 0.852, 5.479], [6.362, 9.621, 12.4], [1.638, 8.054, 10.033], [0.218, 3.897, 7.734], [4.238, 2.489, 11.469], [9.927, 1.4, 14.469], [9.927, 5.966, 6.299], [1.153, 6.205, 8.297], [9.213, 8.457, 12.27], [7.592, 0.254, 5.488], [2.561, 7.213, 14.255], [3.555, 4.084, 8.242], [7.663, 0.86, 10.797], [4.55, 5.474, 14.93], [4.435, 3.829, 12.372], [1.298, 1.428, 11.09], [6.264, 4.364, 6.484], [5.15, 5.222, 11.858], [9.968, 9.538, 10.037], [9.781, 6.944, 10.098], [4.898, 4.13, 9.156], [10.151, 1.755, 11.356], [6.743, 2.852, 6.034], [3.355, 4.049, 6.617], [2.665, 2.229, 11.689], [0.94, 9.397, 7.867], [4.732, 4.597, 5.928], [8.635, 9.6, 6.016], [7.615, 8.452, 9.947], [4.673, 9.584, 22.706], [8.328, 2.869, 18.595], [0.792, 7.884, 20.801], [6.14, 1.139, 20.18], [9.696, 4.456, 18.638], [7.442, 0.838, 24.466], [2.144, 9.582, 22.5], [0.902, 2.584, 24.088], [7.441, 7.84, 24.477], [8.627, 4.421, 20.813], [7.441, 4.333, 24.472], [4.998, 4.338, 24.514], [4.56, 0.753, 19.058], [4.998, 7.832, 24.517], [4.677, 2.586, 22.701], [6.065, 4.191, 20.268], [8.552, 0.841, 20.853], [9.742, 4.323, 16.702], [0.942, 0.775, 20.261], [5.907, 6.2, 18.718], [6.147, 2.585, 24.094], [9.92, 9.584, 22.709], [4.621, 4.454, 18.875], [3.033, 4.385, 20.795], [7.5, 2.62, 20.388], [5.0, 0.837, 24.517], [7.393, 6.093, 22.516], [6.145, 9.584, 24.098], [0.56, 9.567, 14.558], [0.551, 5.996, 19.106], [6.425, 9.834, 16.741], [0.896, 6.085, 24.09], [2.09, 2.464, 20.377], [1.91, 9.557, 20.326], [3.388, 0.772, 20.849], [3.558, 7.835, 22.985], [6.141, 6.086, 24.098], [8.581, 9.297, 18.819], [3.358, 7.825, 20.8], [8.806, 7.836, 22.999], [3.59, 2.584, 18.918], [7.391, 9.586, 22.512], [7.228, 6.084, 20.346], [4.676, 6.087, 22.698], [10.254, 4.338, 24.519], [0.813, 9.052, 18.523], [2.195, 7.838, 24.464], [6.114, 7.86, 20.601], [9.922, 6.088, 22.704], [2.081, 6.215, 20.384], [7.363, 9.633, 20.356], [3.39, 9.559, 18.878], [3.562, 4.336, 22.982], [4.998, 8.089, 17.025], [5.431, 4.084, 17.155], [2.148, 2.587, 22.5], [4.873, 0.716, 17.084], [2.195, 4.332, 24.457], [4.723, 7.863, 19.123], [3.563, 0.835, 22.983], [8.809, 4.337, 22.997], [10.255, 0.836, 24.517], [9.924, 2.588, 22.705], [0.9, 9.582, 24.09], [8.589, 7.806, 20.896], [8.812, 0.836, 22.994], [2.195, 0.833, 24.454], [3.402, 6.16, 18.815], [9.914, 7.776, 19.301], [2.145, 6.091, 22.504], [10.252, 7.833, 24.521], [7.397, 2.591, 22.511], [4.563, 2.485, 15.167], [1.001, 4.403, 13.048], [5.272, 7.835, 14.209], [5.981, 9.606, 18.807], [7.907, 0.599, 16.31], [6.964, 2.965, 13.767], [1.238, 0.564, 12.654], [6.287, 6.334, 16.32], [1.744, 8.666, 12.55], [5.76, 10.298, 14.792], [7.572, 8.364, 15.828], [8.475, 2.851, 15.572], [8.561, 9.669, 14.226], [8.518, 6.23, 18.759], [10.002, 0.831, 18.165], [3.713, 9.594, 13.108], [0.666, 3.243, 19.271], [2.632, 9.241, 16.342]]}, "structure_after_r2SCAN": {"cell_angstrom": [10.5, 10.5, 30.0], "elements": "O O O O Si O O Si Si Si O O Si O O O O Si Si O O O O O Si Si O Si O O O O O Si Si Si O Si Si Si Si O O O O O O Si O O O O O O O O O O Si Si Si O O Si O O Si O O O Si O O O O O Hf O O Hf O O O O Hf O O O O O O O Hf O Hf O Hf O O Hf O O Hf Hf Hf Hf O Hf Hf O O Hf O O Hf O O O O O O Hf Hf O Hf O O O O O Hf Hf Hf O O Hf O Hf O O Hf O O O Ba Ba O O O O O Nd Nd O O Nd Nd O Ba O O Ba", "tags": "101101000001100010010001011001010111111110001101100101011110111010010001211112222122122111112211122211121112211212122121211121121212222212211222111111111111111111", "positions_angstrom": [[1.351, 5.809, 11.184], [8.428, 9.501, 7.625], [1.252, 2.513, 9.759], [8.971, 4.706, 13.667], [6.46, 1.243, 6.149], [2.589, 1.242, 15.022], [7.334, 5.438, 5.866], [0.918, 10.482, 6.663], [5.293, 10.36, 8.394], [8.407, 6.592, 6.324], [3.147, 2.494, 6.232], [8.391, 3.468, 11.224], [9.154, 8.32, 10.614], [2.041, 4.934, 6.202], [6.105, 4.55, 8.116], [6.341, 0.931, 7.741], [5.328, 10.387, 9.991], [0.314, 2.493, 8.476], [7.405, 8.448, 8.321], [1.847, 0.085, 10.194], [0.814, 1.424, 7.385], [8.409, 8.034, 5.494], [5.873, 8.886, 7.932], [5.012, 5.294, 10.251], [0.693, 5.272, 7.07], [6.242, 0.382, 11.221], [5.245, 1.368, 12.065], [3.574, 0.929, 6.277], [9.287, 2.164, 8.869], [4.876, 2.729, 9.966], [3.861, 0.274, 7.753], [4.24, 6.35, 12.386], [2.281, 0.068, 5.765], [0.987, 9.457, 9.448], [4.202, 6.713, 13.972], [7.864, 3.996, 12.711], [6.715, 5.158, 12.364], [0.871, 6.567, 9.878], [8.87, 2.08, 10.485], [5.337, 9.384, 13.402], [1.284, 0.842, 14.181], [7.872, 6.982, 7.816], [10.147, 10.115, 5.714], [5.003, 0.852, 5.479], [6.545, 9.698, 12.309], [1.632, 8.075, 10.049], [0.218, 3.897, 7.734], [4.248, 2.48, 11.448], [10.551, 1.878, 14.371], [9.927, 5.966, 6.299], [1.153, 6.205, 8.297], [9.495, 8.475, 12.183], [7.592, 0.254, 5.488], [2.7, 7.244, 14.233], [3.555, 4.084, 8.242], [7.646, 1.013, 10.745], [4.793, 5.59, 14.933], [4.502, 3.798, 12.373], [1.342, 1.417, 11.058], [6.264, 4.364, 6.484], [5.19, 5.186, 11.84], [9.97, 9.582, 9.95], [9.781, 6.95, 9.994], [4.898, 4.13, 9.156], [10.158, 1.551, 11.35], [6.743, 2.852, 6.034], [3.355, 4.049, 6.617], [2.688, 2.257, 11.64], [0.94, 9.397, 7.867], [4.732, 4.597, 5.928], [8.635, 9.6, 6.016], [7.653, 8.467, 9.948], [5.682, 9.86, 22.231], [9.292, 3.115, 18.083], [1.794, 8.123, 20.344], [7.176, 1.382, 19.762], [10.714, 4.717, 18.085], [8.451, 1.114, 23.991], [3.154, 9.858, 22.025], [1.911, 2.86, 23.613], [8.451, 8.116, 24.002], [9.642, 4.665, 20.33], [8.451, 4.609, 23.997], [6.008, 4.614, 24.039], [5.557, 1.027, 18.69], [6.008, 8.108, 24.042], [5.687, 2.862, 22.226], [7.09, 4.452, 19.762], [9.588, 1.118, 20.374], [10.611, 4.478, 16.166], [1.963, 1.068, 19.696], [6.932, 6.483, 18.181], [7.156, 2.861, 23.62], [10.93, 9.86, 22.234], [5.712, 4.712, 18.349], [4.022, 4.654, 20.358], [8.544, 2.867, 19.936], [6.009, 1.113, 24.042], [8.402, 6.369, 22.042], [7.155, 9.86, 23.623], [0.791, 9.786, 14.565], [1.587, 6.264, 18.562], [6.954, 10.056, 16.23], [1.906, 6.361, 23.616], [3.088, 2.77, 19.892], [2.883, 9.836, 19.869], [4.363, 1.089, 20.407], [4.568, 8.111, 22.511], [7.151, 6.362, 23.623], [9.607, 9.555, 18.379], [4.348, 8.07, 20.332], [9.815, 8.112, 22.524], [4.617, 2.904, 18.473], [8.401, 9.862, 22.038], [8.243, 6.348, 19.85], [5.685, 6.363, 22.223], [11.264, 4.614, 24.044], [1.794, 9.311, 18.1], [3.204, 8.114, 23.989], [7.138, 8.115, 20.125], [10.931, 6.364, 22.23], [3.085, 6.458, 19.904], [8.371, 9.905, 19.862], [4.373, 9.846, 18.46], [4.571, 4.612, 22.508], [5.73, 8.32, 16.647], [6.631, 4.308, 16.633], [3.158, 2.863, 22.025], [5.873, 1.227, 16.771], [3.205, 4.608, 23.982], [5.697, 8.105, 18.696], [4.573, 1.111, 22.508], [9.819, 4.613, 22.522], [11.264, 1.112, 24.042], [10.934, 2.864, 22.23], [1.91, 9.858, 23.615], [9.596, 8.055, 20.429], [9.822, 1.112, 22.52], [3.204, 1.109, 23.979], [4.437, 6.362, 18.375], [10.914, 8.015, 18.858], [3.155, 6.367, 22.029], [11.262, 8.109, 24.046], [8.407, 2.867, 22.036], [4.943, 2.676, 14.936], [0.99, 4.584, 13.427], [5.43, 7.85, 14.014], [6.936, 9.86, 18.327], [8.466, 0.784, 15.773], [7.298, 2.792, 13.641], [1.4, 0.486, 12.558], [6.871, 6.635, 15.659], [1.83, 8.603, 12.488], [5.631, 10.354, 14.646], [7.986, 8.674, 15.091], [8.72, 3.111, 15.616], [9.052, 10.179, 13.746], [9.556, 6.468, 18.304], [10.997, 1.065, 17.58], [3.862, 9.458, 12.808], [1.683, 3.534, 18.742], [3.278, 9.295, 16.005]]}, "notes_on_the_results": {"known_limit": "Where our DFT code holds a lanthanide's 4f shell in the core, it uses pslibrary's PAW files with an added f projector. That projector was set by agreement with VASP, so a repeat in VASP isn't wholly independent. "}, "run_times": ["melt and quench of 2 cells with the learned potential PET-MAD, 64 runs (162 atoms): 2,136 to 4,537 s each on 4 vCPUs (AMD EPYC, Intel Xeon).", "r²SCAN relaxation in our DFT code, 128 runs (162 atoms): 134 to 1,223 s each on 16 vCPUs (AMD EPYC, Intel Xeon).", "HSE06 single point in our DFT code, 4 runs (162 atoms): 414 to 756 s each on 16 vCPUs (AMD EPYC, Intel Xeon)."]}